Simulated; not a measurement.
{"material": "Pbam Y₄C₅(010) on Fm-3m InTe(111)", "family": "joints between two conductors", "design": {"substrate": "InTe", "film": "Y4C5", "fit": 1}, "method": "One abrupt interface between two stoichiometric slabs in vacuum, at 0 K, with the film strained to the substrate. Indices are on the axes of each space group's standard setting. Each crystal was relaxed beforehand in r²SCAN+rVV10 in VASP. The learned potential PET-MAD ranked its faces and endings, and with D3 chose the arrangement, and but for magnetic metals and some other magnets set the film's thinning and inner displacements and each slab's far face, which DFT holds as they are. r²SCAN+rVV10 in our DFT code (PAW, 480 eV, dipole correction) relaxed up to 6 Å on each side of the interface, and the same atoms of each slab alone, for up to three pairs of endings. The values are those of the pair with the highest work of separation less the cost of its two cuts, which is the potential's less what the bare slabs gain in DFT.", "check_against_measurements": {"summary": "The works were compared with published values for 30 pairs. The 6 pairs of solid elements, whose values rest on estimated surface energies, were 0.27 J/m² off (root mean square), but the 24 of a metal on a carbide, nitride or boride, mostly measured as liquid drops and then raised by 28% (the median by which the solid metals' calculated surface energies exceed their liquids' measured surface tensions), were 1.3 J/m² too high on average, and their differences hardly beat predicting none (1.15 against 1.26 J/m²). The work functions of 41 faces, nearly all of elements, were 0.31 eV off, and 0.11 eV too low on average. Works between other compounds, and the distance, are unchecked. About a fifth of the library was added after this comparison: most of its magnets, ordered alloys and semimetals, every crystal of over 24 atoms, and those with Pr, Nd or a noble gas.", "properties": {"work of separation": {"bar": "missed, with an error in a change of 1.18 J/m², against a bar of 0.45 and 1.44 for predicting no change", "least_change_taken_as_resolved": "1.45 J/m²"}, "contact potential": {"bar": "missed, with an error in a change of 0.41 eV, against a bar of 0.30 and 0.82 for predicting no change", "least_change_taken_as_resolved": "0.45 eV"}}}, "warnings": ["Nothing tests how far the two crystals would react in time, or whether this interface could be grown. Other faces, endings or oxygen contents can give very different values."], "caution": "Some of these results are doubtful; see the notes after them.", "substrate": {"formula": "InTe", "space_group": "Fm-3m", "lattice_lengths_A": [6.197, 6.197, 6.197], "face": "(111)", "cells_in_the_ending": 1, "outer_planes_before_relaxing": "Te, In at 1.8 Å", "on_the_relaxed_bare_face": "each element's outermost atom lies at a depth of 0.0 Å for Te and 1.4 Å for In", "bare_work_function_eV": 5.0}, "film": {"formula": "Y4C5", "space_group": "Pbam", "lattice_lengths_A": [6.567, 11.939, 3.661], "face": "(010)", "cells_in_the_ending": 1, "outer_planes_before_relaxing": "Y, C at 0.5 Å, Y at 1.0 Å, C at 2.4 Å", "on_the_relaxed_bare_face": "each element's outermost atom lies at a depth of 0.0 Å for Y and 0.5 Å for C", "note": "The lattice lengths are the unstrained crystal's, and the bare levels the strained film's.", "bare_work_function_eV": 3.13}, "fit": "2 cells of Y₄C₅(010) on 3 of InTe(111), with [101] along [1-21], in 49.9 Å² and 60 atoms; the film is strained by +3.7% and +0.1% in the plane and −0.5% along its normal", "values": {"work_of_separation_J_per_m2": 1.91, "shortest_distance_across_A": 2.21, "contact_potential_eV": -1.88}, "standard_errors": {}, "definitions": {"work_of_separation_J_per_m2": "The energy to part the interface into two relaxed slabs, with the film still strained.", "shortest_distance_across_A": "The shortest distance between an atom of the substrate and one of the film.", "contact_potential_eV": "The film's work function less the substrate's, on the bare faces that join."}, "search": ["the learned potential PET-MAD, with D3's dispersion, relaxed 32 placings of 4 pairs of endings, and has a work of separation of 1.90 J/m² for this one", "InTe ends, before relaxing and in one cell of its face, in Te, In at 1.8 Å", "Y₄C₅ ends, before relaxing and in one cell of its face, in Y, C at 0.5 Å, Y at 1.0 Å, C at 2.4 Å"], "other_endings": ["in the same DFT with InTe ending in In, Te at 1.8 Å, which ranks 0.47 J/m² behind: contact potential −1.00 eV and work of separation 1.45 J/m², with a bare work function of 4.12 eV for InTe and C–In nearest across (its joined cell's furthest atom, of In, moved 1.32 Å; less sure, for a rearranged joined cell)", "in the same DFT with Y₄C₅ ending in C, Y at 0.5 Å, C at 0.9 Å, C at 1.3 Å, which ranks 0.71 J/m² behind: contact potential −2.12 eV and work of separation 1.17 J/m², with a bare work function of 2.88 eV for Y₄C₅ and C–Te nearest across (its joined cell's furthest atom, of C, moved 1.29 Å; less sure, for a rearranged joined cell and a rearranged bare slab)"], "bonding": "shortest distance across 2.21 Å (C–Te, the film's atom first); contacts within 1.17 times their covalent radii and 0.7 Å of both atoms' shortest: C–Te 2.0 per nm² at 2.21 Å, Y–Te 12.0 per nm² at 3.07–3.16 Å", "structure": {"cell_A": [[0.0, 7.59, 0.0], [-6.573, -3.795, 0.0], [0.0, 0.0, 40.32]], "symbols": "In Te In Te In Te In Te In Te In Te In Te In Te In Te In Te In Te In Te C Y C C Y C Y C Y C Y C C Y C Y C Y C Y C C Y C Y C Y C Y C C Y C Y C Y", "substrate_atoms": 24, "positions_from_the_learned_potential_A": [[-4.38, 2.53, 7.28], [-2.19, 1.26, 9.22], [-4.38, -0.0, 11.02], [-4.38, 2.53, 12.85], [-2.19, 1.27, 14.64], [-4.43, -0.03, 16.37], [-4.41, 2.63, 18.39], [-2.95, 1.92, 21.38], [-6.57, -1.26, 7.28], [-4.38, 5.06, 9.22], [-6.57, 3.79, 11.02], [0.0, 2.53, 12.85], [-4.38, -2.53, 14.64], [-6.56, 3.75, 16.2], [-0.15, 2.8, 18.37], [-5.11, -1.96, 21.13], [-2.18, 6.33, 7.28], [-6.57, 1.26, 9.22], [-2.19, 3.79, 11.02], [-2.19, 6.33, 12.85], [0.0, 5.06, 14.64], [-2.17, 3.8, 16.23], [-1.94, 0.15, 18.72], [-0.56, 5.36, 19.99], [-0.77, 1.92, 33.04], [-4.97, -2.17, 32.35], [-2.5, 4.93, 31.77], [-0.86, 2.11, 31.77], [-0.04, 4.48, 31.36], [-2.88, 5.59, 30.69], [-0.64, 1.7, 29.38], [-6.39, 0.29, 28.98], [-2.24, 4.49, 28.44], [-0.13, 0.85, 27.08], [-6.03, -0.35, 26.59], [-1.91, 3.91, 26.13], [-0.28, 1.09, 25.79], [-1.1, 6.3, 25.45], [-1.77, 3.69, 24.83], [-0.68, 1.61, 23.52], [-1.42, -0.75, 23.27], [-2.31, 4.72, 22.48], [-4.06, 0.02, 33.04], [-1.68, -0.28, 32.35], [-5.78, 3.04, 31.77], [-4.15, 0.21, 31.77], [-3.33, 2.58, 31.36], [-6.17, 3.69, 30.69], [-3.92, -0.19, 29.38], [-3.11, 2.19, 28.98], [-5.53, 2.59, 28.44], [-3.43, -1.05, 27.08], [-2.74, 1.56, 26.6], [-5.19, 2.01, 26.13], [-3.57, -0.81, 25.79], [-4.39, 4.41, 25.36], [-5.08, 1.78, 24.83], [-3.82, -0.2, 23.52], [-4.72, -2.6, 23.2], [-5.7, 2.77, 22.49]], "relaxed_positions_A": [[-4.38, 2.53, 7.28], [-2.19, 1.26, 9.22], [-4.38, -0.0, 11.02], [-4.38, 2.53, 12.85], [-2.19, 1.27, 14.64], [-4.41, -0.01, 16.36], [-4.46, 2.8, 18.46], [-2.93, 1.87, 21.41], [-6.57, -1.26, 7.28], [-4.38, 5.06, 9.22], [-6.57, 3.79, 11.02], [0.0, 2.53, 12.85], [-4.38, -2.53, 14.64], [-6.56, 3.75, 16.2], [-0.08, 2.85, 18.37], [-5.13, -1.98, 21.2], [-2.18, 6.33, 7.28], [-6.57, 1.26, 9.22], [-2.19, 3.79, 11.02], [-2.19, 6.33, 12.85], [0.0, 5.06, 14.64], [-2.13, 3.75, 16.27], [-1.92, 0.29, 18.67], [-0.59, 5.43, 19.94], [-0.81, 1.99, 33.09], [-5.01, -2.1, 32.4], [-2.54, 5.0, 31.82], [-0.9, 2.18, 31.81], [-0.08, 4.55, 31.41], [-2.92, 5.66, 30.74], [-0.67, 1.77, 29.43], [-6.43, 0.36, 29.02], [-2.28, 4.56, 28.48], [-0.22, 0.99, 27.14], [-6.04, -0.32, 26.66], [-1.93, 3.96, 26.13], [-0.26, 1.07, 25.82], [-1.12, 6.34, 25.5], [-1.69, 3.52, 24.9], [-0.65, 1.58, 23.54], [-1.38, -0.81, 23.29], [-2.26, 4.67, 22.5], [-4.1, 0.09, 33.09], [-1.72, -0.21, 32.4], [-5.82, 3.11, 31.82], [-4.19, 0.28, 31.81], [-3.37, 2.65, 31.41], [-6.21, 3.76, 30.74], [-3.96, -0.12, 29.43], [-3.15, 2.26, 29.02], [-5.57, 2.66, 28.48], [-3.51, -0.91, 27.14], [-2.76, 1.59, 26.67], [-5.22, 2.06, 26.13], [-3.56, -0.83, 25.82], [-4.41, 4.44, 25.42], [-4.97, 1.64, 24.9], [-3.81, -0.25, 23.54], [-4.65, -2.69, 23.23], [-5.68, 2.7, 22.51]], "largest_force_eV_per_A": 0.023}, "notes_on_the_results": {"warnings": ["The joined cell has rearranged, moving an atom of Te in InTe by 1.7 Å, and another search could end elsewhere."]}, "run_times": ["structure search with the learned potential PET-MAD and D3 (60 atoms): 187 s on 16 vCPUs (AMD EPYC).", "r²SCAN+rVV10 relaxation of a slab in our DFT code, 6 runs (24 to 60 atoms): 64 to 431 s each on 16 vCPUs (Intel Xeon).", "r²SCAN+rVV10 single point of a slab in our DFT code, 6 runs (24 to 60 atoms): 38 to 346 s each on 16 vCPUs (Intel Xeon).", "r²SCAN+rVV10 relaxation of a slab in our DFT code (36 atoms): 435 s on 16 vCPUs (Intel Xeon).", "r²SCAN+rVV10 single point of a slab in our DFT code (36 atoms): 137 s on 16 vCPUs (Intel Xeon)."]}